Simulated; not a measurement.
{"formula": "Ce3Ga3Ge2O10S3", "space_group": "C2", "property": "the band gap in LAK, TASK, mTASK or HLE17, semilocal stand-ins for a hybrid", "method": {"name": "a meta-GGA made for gaps, starting from the crystal as relaxed in r²SCAN", "program": "VASP 6.6.1", "settings": {"functional": "mTASK"}, "run_in": "mTASK", "in_general": "Each meta-GGA is self-consistent on the ground state's structure and magnetic order, without spin–orbit coupling. Against measured gaps, our mean signed errors for s–p semiconductors and for insulators over 4.5 eV were: TASK +0.1 and −0.5 eV, mTASK +0.4 and +0.5, LAK −0.2 and −2.4, HLE17 −0.3 and −1.7, and r²SCAN −0.6 and −2.5. All were low for oxides with empty d shells, and TASK averaged −0.7 in oxides and fluorides. VASP gives the levels, and our own scripts find the band edges. Any check in GPAW calls Libxc through a wrapper of our own for LAK and HLE17, and makes some of its PAW files afresh.", "caveats": ["In an insulator, potentials of this kind put the f levels of Ce too near the Fermi level. So a real gap that involves them usually comes out too small, and is often missing where the shell holds electrons.", "The starting structure is from Yan et al., Dalton Transactions, 2025, doi:10.1039/d5dt01100k."]}, "notes": ["In an insulator, potentials of this kind put the f levels of Ce too near the Fermi level. So a real gap that involves them usually comes out too small, and is often missing where the shell holds electrons."], "structure": {"cell": {"a": 22.955, "b": 10.11, "c": 14.842, "beta": 130.25}, "sites": [["Ce", "4c", 0.0085, 0, 0.1332], ["Ce", "4c", 0.0139, 0.0047, 0.639], ["Ce", "4c", 0.1777, 0.4421, 0.8019], ["Ce", "4c", 0.1798, 0.4254, 0.3051], ["Ce", "4c", 0.1895, 0.4665, 0.5643], ["Ce", "4c", 0.1928, 0.4664, 0.0674], ["Ga", "2a", 0, 0.4446, 0], ["Ga", "2b", 0, 0.4416, 0.5], ["Ga", "4c", 0.0003, 0.4436, 0.2487], ["Ga", "4c", 0.0938, 0.7283, 0.5925], ["Ga", "4c", 0.0941, 0.7288, 0.3429], ["Ga", "4c", 0.0955, 0.7275, 0.0964], ["Ga", "4c", 0.0952, 0.7277, 0.8473], ["Ge", "4c", 0.1658, 0.1326, 0.4107], ["Ge", "4c", 0.1667, 0.1334, 0.6713], ["Ge", "4c", 0.1666, 0.1352, 0.1737], ["Ge", "4c", 0.1669, 0.1355, 0.9094], ["O", "2a", 0, 0.8078, 0], ["O", "2b", 0, 0.8125, 0.5], ["O", "4c", 0.0009, 0.8102, 0.7522], ["O", "4c", 0.0781, 0.0579, 0.3414], ["O", "4c", 0.0794, 0.0607, 0.5579], ["O", "4c", 0.0805, 0.0567, 0.068], ["O", "4c", 0.0815, 0.0588, 0.8514], ["O", "4c", 0.0873, 0.5451, 0.5848], ["O", "4c", 0.0878, 0.545, 0.8411], ["O", "4c", 0.0888, 0.5447, 0.0901], ["O", "4c", 0.0886, 0.5454, 0.3371], ["O", "4c", 0.163, 0.1106, 0.7867], ["O", "4c", 0.1704, 0.2991, 0.4438], ["O", "4c", 0.1718, 0.1554, 0.2977], ["O", "4c", 0.1716, 0.3013, 0.1498], ["O", "4c", 0.1731, 0.3026, 0.661], ["O", "4c", 0.1729, 0.3041, 0.9336], ["O", "4c", 0.2461, 0.0367, 0.512], ["O", "4c", 0.248, 0.0419, 0.7281], ["O", "4c", 0.2478, 0.0428, 0.233], ["O", "4c", 0.2485, 0.0455, 0.0157], ["S", "4c", 0.0081, 0.3158, 0.1323], ["S", "4c", 0.0097, 0.3175, 0.6356], ["S", "4c", 0.1537, 0.8087, 0.2788], ["S", "4c", 0.1552, 0.7939, 0.7801], ["S", "4c", 0.16, 0.7824, 0.5341], ["S", "4c", 0.1638, 0.7797, 0.0399]], "relaxed_in": "r²SCAN", "starting_structure": "a measured one, from a paper's table"}, "values": {"band_gap_in_mTASK_in_eV": 0.84, "excess_of_the_least_direct_gap_over_the_band_gap_in_mTASK_in_eV": 0}, "notes_on_the_results": {"notes": ["Band gap in mTASK, by VASP, on the structure and in the magnetic order that r²SCAN gave: 0.84 eV, direct, at Γ. Both edges belong to the majority spin.", "Band gap in r²SCAN itself, by our DFT code in the ground state: 0.77 eV, direct, at a point near k = (0.83, 0, 0). Here k is in the reciprocal axes of the conventional cell.", "Moments within atomic spheres in mTASK: Ce 0.95 μB (r²SCAN has 0.93)."]}, "run_times": {"this_calculation": ["VASP, mTASK ground state and band-edge search, including its r²SCAN start (84 atoms, 18 k-points, spin-polarised): 17 h on 60 vCPUs (AMD EPYC)."]}}